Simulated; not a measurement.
{"formula": "C6H12Cl2MnN4O2", "space_group": "P2_1/c", "property": "effective masses", "method": {"name": "r²SCAN+rVV10 without spin–orbit coupling or phonons, as the bare bands' conductivity masses, averaged over each edge's carriers at 300 K", "program": "The DFT code and BoltzTraP2 26.3.1"}, "notes": ["A carrier's mass is the harmonic mean over directions.", "The distance to the next band is the least at one k-point, among the states within 0.1 eV of the edge.", "The moments are held in their order, which a real crystal may have lost at 300 K. Another order, even of nearly the same energy, can halve or double a heavy mass.", "Values are capped at 50 mₑ. A heavier mass is only rough, and the interpolation's noise can make it far too light.", "Coordinates of k are in the reciprocal axes of the conventional cell.", "The remaining notes are on the crystal's structure and ground state.", "Without a U, the gap in r²SCAN+rVV10 of a compound with moments on an open d shell can be several times too narrow.", "r²SCAN+rVV10 can choose the wrong magnetic order, or give one to a crystal that really has none."], "caution": "Some of these results are doubtful; see the notes after them.", "structure": {"cell": {"a": 7.851, "b": 9.125, "c": 7.985, "beta": 95.56}, "sites": [["Mn", "2a", 0, 0, 0], ["C", "4e", 0.3393, 0.0195, 0.2531], ["C", "4e", 0.3634, 0.1531, 0.0334], ["C", "4e", 0.4944, 0.5651, 0.2375], ["O", "4e", 0.085, 0.0319, 0.7485], ["N", "4e", 0.2514, 0.075, 0.1093], ["N", "4e", 0.4819, 0.6502, 0.3776], ["H", "4e", 0.0287, 0.1076, 0.6759], ["H", "4e", 0.0843, 0.5564, 0.179], ["H", "4e", 0.2772, 0.5501, 0.8378], ["H", "4e", 0.3376, 0.2102, 0.9155], ["H", "4e", 0.372, 0.6949, 0.4137], ["H", "4e", 0.3855, 0.5441, 0.1482], ["Cl", "4e", 0.1173, 0.7383, 0.0129]], "relaxed_in": "r²SCAN+rVV10", "starting_structure": "a measured one from the Crystallography Open Database"}, "values": {"electron_mass_mₑ": 15, "electron_masses_by_direction_mₑ": {"along b": 9.6, "along a": 12, "normal to the ab plane": "over 50"}, "electron_density_of_states_mass_mₑ": 8.7, "effective_density_of_conduction_states_at_300_K_per_cm3": 6.5e+20, "conduction_bottom_at": "Γ", "distance_to_the_next_conduction_band_of_its_spin_eV": 0.3, "hole_mass_mₑ": "over 50", "hole_masses_by_direction_mₑ": {"along a": 18, "along b": "over 50", "normal to the ab plane": "over 50"}, "hole_density_of_states_mass_mₑ": 16, "effective_density_of_valence_states_at_300_K_per_cm3": 1.6e+21, "valence_top_at": "zone-boundary point k = (0, 0.5, 0)", "distance_to_the_next_valence_band_of_its_spin_eV": 0.58}, "ground_state": {"method": "r²SCAN+rVV10", "program": "dft", "energy_above_hull_meV_per_atom": 153, "magnetic_order": "antiferromagnetic"}, "notes_on_the_results": {"notes": ["Electrons, whose edge lies at Γ: 9.64 mₑ along b, 11.5 along a and 220 normal to the ab plane, with a harmonic mean of 15.4. Their density-of-states mass, with all bands and valleys, is 8.74 mₑ. At the edge's own wavevector, the next band of its spin lies 0.40 eV higher. Among the states within 0.1 eV of the edge, that vertical distance falls to about 0.30 eV.", "The valence band comes within 0.02 eV of its top at Γ too.", "Holes, whose edge lies at the zone-boundary point k = (0, 0.5, 0): 17.8 mₑ along a, 430 along b and 1800 normal to the ab plane, with a harmonic mean of 51. Their band comes within 0.02 eV of that edge at Γ, where the gap counts as direct. Their density-of-states mass, with all bands and valleys, is 15.7 mₑ. At the edge's own wavevector, the next band of its spin lies 0.62 eV lower. Among the states within 0.1 eV of the edge, that vertical distance falls to about 0.58 eV."], "on_the_method": {"known_error": "We have no test on magnets or on crystals of molecules or on bands as narrow as its electrons' and holes', whose masses depend strongly on the functional, and whose real carriers often hop as small polarons."}}, "run_times": {"this_property": ["r²SCAN+rVV10 single point with band energies, 4 runs (54 atoms, 72 k-points, spin-polarised): from 29 s (bands at 50 k-points) to 4.1 min (bands at 320 k-points) on 16 vCPUs, summing to 8.3 min.", "BoltzTraP2, band interpolation and Boltzmann transport (54 atoms, 8 bands, 216 irreducible k-points): 3 s on 4 vCPUs (AMD EPYC).", "Together these used 2.2 vCPU-hours."]}}